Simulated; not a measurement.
{"formula": "Zn4MnS5", "space_group": "P3m1", "property": "altermagnetism and spin splitting", "method": {"name": "r²SCAN", "program": "dft", "known_error": "Its classing of a given order agreed with a second analysis for all 137 antiferromagnets in our tests, so it is as sure as the calculated order and structure."}, "notes": ["These values belong to the calculated collinear order, which may well not be the real one, and another order would have others.", "The remaining notes are on the crystal's structure and ground state.", "A non-collinear magnetic order, of which none was calculated, may be lower.", "r²SCAN can choose the wrong magnetic order, or give one to a crystal that really has none."], "caution": "The crystal's structure or ground state is in some doubt; see the notes after the results.", "values": {"is_altermagnet": false, "largest_spin_moment_within_a_sphere_μB": 4.1}, "structure": {"cell": {"a": 3.822, "c": 31.553}, "sites": [["Zn", "1a", 0, 0, 0], ["Zn", "1a", 0, 0, 0.1974], ["Zn", "1a", 0, 0, 0.3948], ["Zn", "1a", 0, 0, 0.5922], ["Zn", "1a", 0, 0, 0.7961], ["Zn", "1b", "1/3", "2/3", 0.0987], ["Zn", "1b", "1/3", "2/3", 0.2961], ["Zn", "1b", "1/3", "2/3", 0.4936], ["Mn", "1b", "1/3", "2/3", 0.6946], ["Mn", "1b", "1/3", "2/3", 0.8984], ["S", "1a", 0, 0, 0.0741], ["S", "1a", 0, 0, 0.2715], ["S", "1a", 0, 0, 0.469], ["S", "1a", 0, 0, 0.6663], ["S", "1a", 0, 0, 0.8702], ["S", "1b", "1/3", "2/3", 0.1728], ["S", "1b", "1/3", "2/3", 0.3702], ["S", "1b", "1/3", "2/3", 0.5677], ["S", "1b", "1/3", "2/3", 0.7711], ["S", "1b", "1/3", "2/3", 0.975]], "relaxed_in": "r²SCAN", "starting_structure": "a calculated one from the Materials Project"}, "ground_state": {"method": "r²SCAN", "program": "dft", "energy_above_hull_meV_per_atom": 9, "magnetic_order": "antiferromagnetic"}, "notes_on_the_results": {"notes": ["In the calculated order, spins are opposed in 2/3 of the Mn1–Mn1 pairs at 3.82 Å and in 2/3 of the Mn2–Mn2 pairs at 3.82 Å. An element's sites are numbered as they come in the structure. The real crystal's pattern can be another.", "It isn't an altermagnet, since a translation takes one spin's atoms to the other's, which makes the two spins' bands the same at every k-point. None of the orders that were searched is one.", "The remaining notes are on the crystal's structure and ground state.", "In its magnetic order, a distortion strains the crystal by up to 0.2% and shifts atoms by up to 0.02 Å, which is averaged out in the structure that is given.", "Without a U, the gap in r²SCAN of a compound with moments on an open d shell can be several times too narrow."]}}